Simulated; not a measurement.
{"formula": "ZnCrF5", "space_group": "P2_1/c", "property": "Bader charges", "method": {"name": "r²SCAN+U (U = 1 eV on Cr), with Bader's analysis of the density", "program": "our DFT code", "known_error": "In our tests on over 100 crystals, our DFT code's and VASP's mean charges of an element differed by 0.01 e in the median, and by about 0.3 e at most, in perchlorates, where our DFT code's match a calculation with all the electrons."}, "notes": ["A Bader charge is not an oxidation state: in a salt it's usually smaller, and in an alloy it also counts how the atoms share the space.", "Our own script averages the atoms' charges, and gives any maximum of the density on a bond between two like atoms of a non-metal or metalloid to those atoms.", "The remaining notes are on the crystal's structure and ground state.", "In our tests on five chlorides and bromides, the gap in r²SCAN with a U was up to 1.5 eV too narrow. We have tested no fluoride, whose gap may be several eV too narrow.", "r²SCAN+U can choose the wrong magnetic order, or give one to a crystal that really has none."], "caution": "The crystal's structure or ground state is in some doubt; see the notes after the results.", "structure": {"cell": {"a": 5.048, "b": 9.684, "c": 7.326, "beta": 109.04}, "sites": [["Zn", "4e", -0.0113, -0.004, 0.2671], ["Cr", "4e", 0.4083, 0.2427, 0.1216], ["F", "4e", 0.0987, 0.1197, 0.0876], ["F", "4e", 0.1596, 0.1069, 0.5156], ["F", "4e", 0.2707, 0.6439, 0.837], ["F", "4e", 0.3631, 0.5895, 0.278], ["F", "4e", 0.3804, 0.1911, 0.863]], "relaxed_in": "r²SCAN+U (U = 1 eV on Cr)", "starting_structure": "a calculated one from the Alexandria database"}, "values": {"mean_charges_e": {"Zn": 1.56, "Cr": 2.09, "F": -0.73}, "mean_basin_volumes_Å3": {"Zn": 9.2, "Cr": 7.5, "F": 13.6}}, "ground_state": {"method": "r²SCAN+U", "program": "our DFT code", "energy_above_hull_meV_per_atom": 50, "magnetic_order": "ferromagnetic", "kind_of_order_is_decided_in_this_method": false}, "notes_on_the_results": {"notes": ["The remaining notes are on the crystal's structure and ground state.", "The magnetic order is undecided, since the lowest states are too close to rank with confidence.", "The gap depends on the order: in r²SCAN+U and on the same k-points, another state, with opposed spins and no net moment, has a gap that is 0.07 eV wider."]}, "run_times": {"this_property": ["Our DFT code, r²SCAN+U single point with Bader charges (28 atoms, 120 k-points, spin-polarised): 57 s on 16 vCPUs (AMD EPYC)."]}}